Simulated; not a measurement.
{"formula": "Pd2Pt9Zn", "space_group": "P4/mmm", "property": "electric field gradients and quadrupole couplings", "method": {"name": "r²SCAN", "program": "dft", "known_error": "In our tests on 74 crystals, 83 quadrupole couplings of various elements lay typically 10% from the measured ones, and within 25% four times in five, though small ones can be far off."}, "notes": ["Spin–orbit coupling is left out, which can move the gradients at and beside Pt. In our tests it moved some heavy elements' by next to nothing, and Bi's in Bi₂Se₃ by over half."], "caution": "Some of these results are doubtful; see the notes after them.", "structure": {"cell": {"a": 3.902, "c": 11.837}, "sites": [["Pd", "2g", 0, 0, 0.3326], ["Pt", "1c", 0.5, 0.5, 0], ["Pt", "2e", 0, 0.5, 0.5], ["Pt", "2h", 0.5, 0.5, 0.3302], ["Pt", "4i", 0, 0.5, 0.1625], ["Zn", "1a", 0, 0, 0]], "relaxed_in": "r²SCAN", "starting_structure": "a calculated one from the Alexandria database"}, "values": {"sites": null}, "ground_state": {"method": "r²SCAN", "program": "dft", "energy_above_hull_meV_per_atom": 0, "magnetic_order": "none"}, "notes_on_the_results": {"notes": ["The gradients are for atoms at rest. Vzz is the tensor's principal value of largest size, in 10²¹ V/m², and η its asymmetry. A site's number counts its element's sites in the structure's order. None is given as a value, since a gradient at Pt didn't settle.", "At Pt1, Vzz = −8.81 along c and η = 0.", "At Pt2, Vzz = +4.22 at right angles to c and η = 0.17.", "The gradient at Pt3 didn't settle, since its Vzz of about −0.07 changes by 0.19 on a coarser mesh of k-points.", "At Pt4, Vzz = −3.67 at right angles to c and η = 0.45.", "By Löwdin's projections, Pt1's d orbitals hold 9.01 electrons, and dxy + dx²−y² − (dxz + dyz)/2 − dz² is +0.12, with z along the axis of Vzz; Pt2's d orbitals hold 8.96 electrons, and dxy + dx²−y² − (dxz + dyz)/2 − dz² is +0.08, with z along the axis of Vzz; Pt4's d orbitals hold 9.00 electrons, and dxy + dx²−y² − (dxz + dyz)/2 − dz² is +0.11, with z along the axis of Vzz. These counts move charge from anions to cations, so they compare only between sites with like neighbours, and to about 0.03 electron. A positive imbalance makes Vzz more positive, but uneven p orbitals, which aren't counted, often outweigh it.", "Vzz at other sites: Pd −2.15, Zn −0.54.", "At another element's site that isn't called unsure, a coarser mesh of k-points may change the gradient by up to a quarter, or by 0.04 × 10²¹ V/m² where it is small."]}, "run_times": {"this_property": ["r²SCAN single point with electric field gradients (12 atoms, 1,024 k-points, 800 eV cutoff): 35 s on 16 vCPUs (AMD EPYC).", "r²SCAN single point with electric field gradients (12 atoms, 486 k-points, 800 eV cutoff): 76 s on 4 vCPUs (AMD EPYC).", "r²SCAN single point (12 atoms, 486 k-points): 33 s on 4 vCPUs (AMD EPYC).", "Together these used 17 vCPU-minutes."]}}